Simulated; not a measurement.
{"formula": "Ba7In2Se6F8", "space_group": "C2/m", "property": "electronic permittivity and Born charges", "method": {"name": "HSE06 perturbation theory, with the ions held, on the structure from r²SCAN", "program": "dft", "known_error": "In our tests of HSE06 on 19 crystals without moments, the electronic permittivity was typically 2% from the measured one, and at worst 35% too low."}, "notes": ["Those differ slightly, which adds to the error of any difference between the runs, and can by itself fail a check.", "The indices and the reflectance, at normal incidence, hold well below the gap and above the vibrations, and the polarisability is by Clausius and Mossotti's relation. A single permittivity is a mean over directions, and the single index and the reflectance follow from the mean electronic permittivity. The principal indices are listed lowest first, and the birefringence is their spread.", "Tensors have x along a and y in the plane of a and b, and a Born tensor is that of the atom at its site's listed position, with a row for each direction of the field. An element's sites are numbered in the structure's order.", "The structure's stability wasn't tested in HSE06.", "The remaining notes are on the crystal's structure and ground state.", "The gap in r²SCAN is typically 20 to 30% too narrow, by our tests."], "caution": "Some of these results are doubtful; see the notes after them.", "values": {"electronic_permittivity": 4.25, "refractive_index": 2.06, "principal_refractive_indices": [2.001, 2.053, 2.127], "birefringence": 0.126, "reflectance_below_the_gap": 0.12, "electronic_polarisability_Å3_per_formula_unit": 69.3, "electronic_permittivity_tensor": [[4.17, 0, 0.09], [0, 4.53, 0], [0.09, 0, 4.05]], "born_charges_e": [{"site": "Ba1", "mean": 3.04, "tensor": [[3.26, 0, -0.32], [0, 2.68, 0], [-0.06, 0, 3.17]]}, {"site": "Ba2", "mean": 2.74, "tensor": [[2.67, 0, -0.11], [0, 2.91, 0], [0.05, 0, 2.65]]}, {"site": "Ba3", "mean": 2.76, "tensor": [[2.47, 0, -0.03], [0, 2.85, 0], [0, 0, 2.97]]}, {"site": "Ba4", "mean": 2.77, "tensor": [[3.02, 0, 0.31], [0, 2.81, 0], [0.31, 0, 2.49]]}, {"site": "In", "mean": 2.58, "tensor": [[2.48, 0, -0.21], [0, 3.22, 0], [0.23, 0, 2.05]]}, {"site": "Se1", "mean": -2.07, "tensor": [[-2.75, 0, -0.17], [0, -1.97, 0], [-0.31, 0, -1.48]]}, {"site": "Se2", "mean": -1.93, "tensor": [[-1.81, 0, -0.33], [0, -1.71, 0], [-0.36, 0, -2.28]]}, {"site": "Se3", "mean": -2.22, "tensor": [[-1.56, 0, 0.29], [0, -3.37, 0], [0.11, 0, -1.72]]}, {"site": "F1", "mean": -1.56, "tensor": [[-1.69, 0, 0.16], [0, -1.62, 0], [0.05, 0, -1.37]]}, {"site": "F2", "mean": -1.57, "tensor": [[-1.37, 0, 0.11], [0, -1.57, 0], [0.06, 0, -1.76]]}, {"site": "F3", "mean": -1.52, "tensor": [[-1.45, 0, 0.1], [0, -1.61, 0], [-0.07, 0, -1.49]]}, {"site": "F4", "mean": -1.52, "tensor": [[-1.65, 0, 0.04], [0, -1.29, 0], [-0.05, 0, -1.63]]}]}, "structure": {"cell": {"a": 24.162, "b": 4.412, "c": 10.941, "beta": 106.85}, "sites": [["Ba", "2a", 0, 0, 0], ["Ba", "4i", 0.1721, 0, 0.24], ["Ba", "4i", 0.3654, 0, 0.0988], ["Ba", "4i", 0.4578, 0, 0.6457], ["In", "4i", 0.1716, 0, 0.624], ["Se", "4i", 0.0674, 0, 0.6336], ["Se", "4i", 0.2383, 0, 0.8496], ["Se", "4i", 0.3113, 0, 0.4994], ["F", "4i", 0.064, 0, 0.2604], ["F", "4i", 0.113, 0, 0.9968], ["F", "4i", 0.3835, 0, 0.836], ["F", "4i", 0.4766, 0, 0.1203]], "relaxed_in": "r²SCAN", "starting_structure": "a measured one from the Crystallography Open Database"}, "ground_state": {"method": "r²SCAN", "program": "dft", "energy_above_hull_meV_per_atom": 0, "magnetic_order": "none"}, "notes_on_the_results": {"notes": ["The field's k-mesh was a little too coarse. So HSE06's response is corrected by two thirds of the change that r²SCAN shows from that mesh to a converged one, since HSE06's electronic permittivity changed by about that share in our tests. Uncorrected, the mean electronic permittivity is 4.17."]}, "run_times": {"this_property": ["HSE06 single point (23 atoms, 10 k-points): 31 s on 16 vCPUs (AMD EPYC).", "HSE06 DFPT permittivity and Born charges with their ground state (23 atoms, 10 k-points): 19 min on 32 vCPUs (AMD EPYC).", "r²SCAN DFPT permittivity and Born charges with their ground state (23 atoms, 10 k-points): 2.1 min on 16 vCPUs (AMD EPYC).", "r²SCAN DFPT permittivity and Born charges with their ground state (23 atoms, 36 k-points, further k-points of its own for the field's response): 2.9 min on 16 vCPUs (AMD EPYC).", "Together these used 11 vCPU-hours."]}}